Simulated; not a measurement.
{"formula": "Ag2S", "space_group": "P4/nmm", "property": "band gap", "method": {"name": "HSE06, without phonons or spin–orbit coupling, but for the values that name the coupling", "program": "dft", "known_error": "In our tests on 80 compounds of Cu or Ag, HSE06 missed the measured gap by 0.35 eV on average, and was usually too narrow."}, "values": {"band_gap_eV": 1.17, "gap_type": "indirect", "valence_top_at": "Z", "conduction_bottom_at": "Γ", "least_direct_gap_eV": 2.33, "least_direct_gap_at": "Γ", "band_gap_with_spin_orbit_eV": 1.1}, "measured": ["Measured on Ag2S (low-temperature monoclinic, P21/c): band gap 1.0 eV (298 K).", "Measured on Ag2S (P21/c): band gap 1.0 eV (300 K).", "Measured on Ag2S (α): band gap 0.9 eV (bulk, approximate).", "Measured on Ag2S (P21/c): band gap 1.06 eV.", "Measured on Ag2S (P21/c): band gap 1.0 eV (diffuse reflectance spectroscopy).", "Measured on Ag2S (P21/c): band gap 1.03 eV."], "structure": {"origin_choice": 2, "cell": {"a": 5.816, "c": 4.005}, "sites": [["Ag", "4d", 0, 0, 0], ["S", "2c", 0.25, 0.25, 0.3277]], "relaxed_in": "r²SCAN", "starting_structure": "a calculated one from the Materials Project"}, "ground_state": {"method": "r²SCAN", "program": "dft", "energy_above_hull_meV_per_atom": 15, "band_gap_eV": 0.71, "magnetic_order": "none"}, "notes_on_the_results": {"notes": ["The gap with spin–orbit coupling is HSE06's, less the 0.07 eV that the coupling takes from the gap in r²SCAN on this structure.", "The remaining notes are on the crystal's structure and ground state.", "The crystal's relaxation began in space group P2_1 with 6 atoms in the primitive cell, and ended within 0.03 Å of the higher symmetry of space group P4/nmm.", "The crystal lies 15 meV per atom above another structure of this formula, one from the Materials Project in space group Cmcm."]}, "run_times": {"this_property": ["HSE06 single point with band energies (6 atoms, 112 k-points, bands at 1 k-point): 17 s on 16 vCPUs (AMD EPYC).", "HSE06 single point (6 atoms, 112 k-points): 21 s on 16 vCPUs (AMD EPYC).", "r²SCAN+SOC single point with band energies (6 atoms, 112 k-points, with a search for the band edges over many further k-points): 13 s on 16 vCPUs (AMD EPYC).", "Together these used 14 vCPU-minutes.", "Of these, the runs added for a study of the band edges with spin–orbit coupling (methods run: r²SCAN+SOC) used 3.5 vCPU-minutes.", "A calculation may also rest on runs that weren't added for it."]}}